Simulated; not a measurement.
{"formula": "Ac2HgIO8", "space_group": "C2/m", "property": "band gap", "method": {"name": "HSE06, without phonons or spin–orbit coupling", "program": "dft", "known_error": "In our tests HSE06 and r²SCAN disagreed on which magnets are half-metals, as on Co₂MnSi and Co₂FeSi, and we have no test of one spin's gap against measurement."}, "notes": ["HSE06 exaggerates a metal's splitting of the spins, and can make a half-metal of one that really has no such gap, or no moments.", "The calculation keeps the crystal's symmetry, so it could miss a gap that needs orbitals or charges to order, or atoms to pair.", "The remaining notes are on the crystal's structure and ground state.", "Without a U, r²SCAN can turn an insulating oxide or halide with moments into a metal.", "r²SCAN can give a metal moments that are too large, or that the real one lacks, and can choose the wrong order."], "values": {"band_gap_eV": 0.0, "gap_of_one_spin_eV": 4.27, "sizes_of_the_largest_moments_within_atomic_spheres_μB": {"O": 0.15}}, "structure": {"cell": {"a": 6.671, "b": 7.278, "c": 8.145, "beta": 94.42}, "sites": [["Hg", "2a", 0, 0, 0], ["Ac", "4i", 0.4502, 0, 0.7469], ["I", "2c", 0, 0, 0.5], ["O", "4i", 0.2686, 0, 0.4516], ["O", "4i", 0.2962, 0, 0.0163], ["O", "8j", 0.0672, 0.1752, 0.6646]], "relaxed_in": "r²SCAN", "starting_structure": "a calculated one from the Alexandria database"}, "ground_state": {"method": "r²SCAN", "program": "dft", "energy_above_hull_meV_per_atom": 56, "band_gap_eV": 0.0, "band_gap_with_spin_orbit_eV": 0.0, "magnetic_order": "ferromagnetic"}, "notes_on_the_results": {"notes": ["The bands touch, cross or nearly do, so any gap is under 0.05 eV.", "The band edges aren't followed once the gap has closed, so how far the bands overlap or have crossed is unknown.", "It is a half-metal in HSE06: the majority spin has a gap of 4.27 eV, with the Fermi level about 0.3 eV above the gap's lower edge.", "In r²SCAN it is a half-metal too.", "The remaining notes are on the crystal's structure and ground state.", "The ground state's Fermi level lies about 0.5 eV below a gap of about 2.7 eV, with 1 hole between them for every 12 atoms."]}, "run_times": {"this_property": ["HSE06 single point with band energies, 2 runs (12 atoms, 96 k-points, spin-polarised): 88 s (bands at 7 k-points) and 92 s (bands at 9 k-points) on 32 vCPUs (Intel Xeon)."]}}